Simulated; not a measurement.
{"formula": "SrAgBiF6", "space_group": "P4_2nm", "property": "infrared spectrum", "method": {"name": "r²SCAN, from the harmonic vibrations at Γ and the Born charges", "program": "dft", "known_error": "In our tests of r²SCAN on 200 measured infrared and Raman lines of 41 crystals, half of the frequencies were within 1.6% and nine in ten within 7%, soft ones worst, but no intensity was compared with a measurement."}, "notes": ["By symmetry, the optical modes are 3B1 + 9B2, seen in Raman spectra alone; 8A1 + 14E, seen in both Raman and infrared spectra; and 3A2, seen in neither.", "Only a few kinds of bond are examined in naming a mode's motion, so it may also stretch others.", "The lines are at their harmonic, transverse frequencies, and a negative one is imaginary. Stability away from Γ wasn't calculated. Intensities are areas, averaged over directions and for a mole of the formula as it's written. A relative one has the largest as 100, and is null where symmetry forbids the line. Brackets give the direction of the field that is absorbed. Only the main shares of the kinetic energy are given.", "r²SCAN can greatly overstate the polar distortion of a salt of Pb or Bi, and the frequencies and the static permittivity may then be well off.", "The values leave out spin–orbit coupling.", "The remaining notes are on the crystal's structure and ground state.", "r²SCAN puts Cu's and Ag's filled d levels too high, so such a compound's gap is typically 1 to 2 eV too narrow, and can close.", "With spin–orbit coupling a gap in r²SCAN is usually too narrow, so it needn't be nearer the real one than the gap without."], "caution": "Some of these results are doubtful; see the notes after them.", "structure": {"cell": {"a": 5.406, "c": 11.425}, "sites": [["Ag", "2a", 0, 0, 0], ["Sr", "2a", 0, 0, 0.3338], ["Bi", "2a", 0, 0, 0.664], ["F", "4c", 0.1889, 0.1889, 0.5061], ["F", "4c", 0.1871, 0.1871, 0.8155], ["F", "4c", 0.2047, 0.2047, 0.1731]], "relaxed_in": "r²SCAN", "starting_structure": "a calculated one from the Alexandria database"}, "values": {"infrared_active_lines": 22, "strongest_line_cm-1": null, "as_calculated_for_the_unstable_structure": {"strongest_line_cm-1": 268, "its_intensity_km_per_mol": 670, "total_intensity_km_per_mol": 2552, "highest_polar_longitudinal_frequency_cm-1": 458, "lines": [{"frequency_cm-1": -49, "symmetry": "E (⊥ c)", "relative_intensity": 0, "raman_active": true, "kinetic_energy": "F 60%, Bi 32%", "motion": "bends BiF₆ groups"}, {"frequency_cm-1": -24, "symmetry": "B1", "relative_intensity": null, "raman_active": true, "kinetic_energy": "F 100%", "motion": "turns BiF₆ groups"}, {"frequency_cm-1": 32, "symmetry": "E (⊥ c)", "relative_intensity": 0, "raman_active": true, "kinetic_energy": "Sr 35%, F 28%, Ag 27%"}, {"frequency_cm-1": 37, "symmetry": "A2", "relative_intensity": null, "raman_active": false, "kinetic_energy": "F 100%", "motion": "turns BiF₆ groups"}, {"frequency_cm-1": 38, "symmetry": "E (⊥ c)", "relative_intensity": 0, "raman_active": true, "kinetic_energy": "F 32%, Ag 32%, Bi 30%"}, {"frequency_cm-1": 60, "symmetry": "B2", "relative_intensity": null, "raman_active": true, "kinetic_energy": "Ag 45%, Bi 30%"}, {"frequency_cm-1": 63, "symmetry": "E (⊥ c)", "relative_intensity": 13, "raman_active": true, "kinetic_energy": "F 61%, Ag 33%"}, {"frequency_cm-1": 83, "symmetry": "A2", "relative_intensity": null, "raman_active": false, "kinetic_energy": "F 100%", "motion": "bends BiF₆ groups"}, {"frequency_cm-1": 89, "symmetry": "E (⊥ c)", "relative_intensity": 2, "raman_active": true, "kinetic_energy": "F 86%"}, {"frequency_cm-1": 97, "symmetry": "E (⊥ c)", "relative_intensity": 0, "raman_active": true, "kinetic_energy": "Ag 51%, F 25%, Bi 19%"}, {"frequency_cm-1": 100, "symmetry": "A1 (∥ c)", "relative_intensity": 7, "raman_active": true, "kinetic_energy": "Ag 75%"}, {"frequency_cm-1": 101, "symmetry": "B2", "relative_intensity": null, "raman_active": true, "kinetic_energy": "Bi 49%, Ag 39%", "motion": "shifts BiF₆ groups"}, {"frequency_cm-1": 111, "symmetry": "B1", "relative_intensity": null, "raman_active": true, "kinetic_energy": "F 100%", "motion": "bends BiF₆ groups"}, {"frequency_cm-1": 115, "symmetry": "E (⊥ c)", "relative_intensity": 6, "raman_active": true, "kinetic_energy": "F 69%, Sr 26%"}, {"frequency_cm-1": 131, "symmetry": "B2", "relative_intensity": null, "raman_active": true, "kinetic_energy": "Sr 51%, F 31%"}, {"frequency_cm-1": 132, "symmetry": "E (⊥ c)", "relative_intensity": 0, "raman_active": true, "kinetic_energy": "F 34%, Sr 33%, Ag 21%"}, {"frequency_cm-1": 140, "symmetry": "A1 (∥ c)", "relative_intensity": 8, "raman_active": true, "kinetic_energy": "F 49%, Sr 40%"}, {"frequency_cm-1": 155, "symmetry": "B1", "relative_intensity": null, "raman_active": true, "kinetic_energy": "F 100%", "motion": "bends BiF₆ groups"}, {"frequency_cm-1": 166, "symmetry": "A2", "relative_intensity": null, "raman_active": false, "kinetic_energy": "F 100%", "motion": "bends BiF₆ groups"}, {"frequency_cm-1": 187, "symmetry": "E (⊥ c)", "relative_intensity": 6, "raman_active": true, "kinetic_energy": "F 53%, Sr 30%, Bi 17%"}, {"frequency_cm-1": 192, "symmetry": "A1 (∥ c)", "relative_intensity": 37, "raman_active": true, "kinetic_energy": "F 52%, Bi 33%", "motion": "stretches Bi–F antisymmetrically"}, {"frequency_cm-1": 194, "symmetry": "B2", "relative_intensity": null, "raman_active": true, "kinetic_energy": "F 80%, Sr 19%"}, {"frequency_cm-1": 201, "symmetry": "E (⊥ c)", "relative_intensity": 11, "raman_active": true, "kinetic_energy": "F 72%, Bi 16%"}, {"frequency_cm-1": 219, "symmetry": "A1 (∥ c)", "relative_intensity": 54, "raman_active": true, "kinetic_energy": "F 76%, Sr 20%", "motion": "bends BiF₆ groups"}, {"frequency_cm-1": 231, "symmetry": "E (⊥ c)", "relative_intensity": 7, "raman_active": true, "kinetic_energy": "F 84%", "motion": "turns BiF₆ groups"}, {"frequency_cm-1": 237, "symmetry": "B2", "relative_intensity": null, "raman_active": true, "kinetic_energy": "F 95%", "motion": "bends BiF₆ groups"}, {"frequency_cm-1": 261, "symmetry": "A1 (∥ c)", "relative_intensity": 27, "raman_active": true, "kinetic_energy": "F 93%", "motion": "bends BiF₆ groups"}, {"frequency_cm-1": 268, "symmetry": "E (⊥ c)", "relative_intensity": 100, "raman_active": true, "kinetic_energy": "F 89%", "motion": "stretches Bi–F antisymmetrically"}, {"frequency_cm-1": 283, "symmetry": "E (⊥ c)", "relative_intensity": 78, "raman_active": true, "kinetic_energy": "F 90%"}, {"frequency_cm-1": 316, "symmetry": "A1 (∥ c)", "relative_intensity": 4, "raman_active": true, "kinetic_energy": "F 99%", "motion": "bends BiF₆ groups"}, {"frequency_cm-1": 325, "symmetry": "B2", "relative_intensity": null, "raman_active": true, "kinetic_energy": "F 86%", "motion": "bends BiF₆ groups"}, {"frequency_cm-1": 350, "symmetry": "E (⊥ c)", "relative_intensity": 16, "raman_active": true, "kinetic_energy": "F 96%", "motion": "stretches Bi–F antisymmetrically"}, {"frequency_cm-1": 366, "symmetry": "B2", "relative_intensity": null, "raman_active": true, "kinetic_energy": "F 96%", "motion": "stretches Bi–F antisymmetrically"}, {"frequency_cm-1": 366, "symmetry": "A1 (∥ c)", "relative_intensity": 0, "raman_active": true, "kinetic_energy": "F 99%", "motion": "stretches Bi–F antisymmetrically"}, {"frequency_cm-1": 380, "symmetry": "B2", "relative_intensity": null, "raman_active": true, "kinetic_energy": "F 90%", "motion": "stretches Bi–F antisymmetrically"}, {"frequency_cm-1": 450, "symmetry": "A1 (∥ c)", "relative_intensity": 3, "raman_active": true, "kinetic_energy": "F 100%", "motion": "stretches Bi–F symmetrically"}, {"frequency_cm-1": 464, "symmetry": "B2", "relative_intensity": null, "raman_active": true, "kinetic_energy": "F 96%", "motion": "stretches Bi–F symmetrically"}]}}, "ground_state": {"method": "r²SCAN", "program": "dft", "energy_above_hull_meV_per_atom": 107, "magnetic_order": "none"}, "notes_on_the_results": {"notes": ["No line or strength counts as a value, since the structure is unstable.", "The Born charges, as means over directions and each element's atoms, are 1.36 for Ag, 2.55 for Sr, 3.95 for Bi and −1.31 for F. A line's dipole needn't follow from the mean Born charges, since their principal values run from −2.41 to −0.57 for F.", "An imaginary frequency means that in r²SCAN the crystal would distort along that vibration. Moving the atoms along the vibration at 49i cm⁻¹ would lower the space group to Cm or Pc, or further, depending on how its components are combined."]}, "run_times": {"this_property": ["r²SCAN DFPT Γ-point phonons, permittivity and Born charges with their ground state (18 atoms, 32 k-points, further k-points of its own for the field's response): 46 s on 16 vCPUs (Intel Xeon)."]}}